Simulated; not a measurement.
{"formula": "Ba3RhC4", "space_group": "C2/m", "property": "relaxed structure and formation energy", "method": {"name": "r²SCAN", "program": "dft", "known_error": "On alloys and other crystals with few anions or none in our tests, it missed measured formation enthalpies by 0.05 eV per atom and volumes by 1.5% on average. Its competing phases and elements may have used any of our builds. Put on one zero, their energies agreed within 0.13 meV per atom in nine of ten, but about one magnetic run in fifty ended in another state."}, "notes": ["A learned potential took the relaxation's first steps, and DFT finished it. No distortion of lower symmetry was looked for, except any that an order of spins or orbitals brings, so the crystal may be unstable against one.", "The hull is built from a list of measured and predicted phases of these elements, in the same method. Most of those were relaxed by a learned potential and then loosely by DFT, which in a few left the potential's cell as it was.", "In our tests the cohesive energies of 22 transition metals missed by 0.4 eV per atom on average, and a compound carries its elements' errors in proportion.", "The states at the Fermi level are averaged over about 0.1 eV.", "A label such as Ba1 counts that element's sites, in the structure's order.", "The formation energy is relative to bcc Ba, fcc Rh and graphite.", "Our list of phases has no other structure of this formula, so none was compared."], "values": {"formation_energy_eV_per_atom": -0.224, "energy_above_hull_meV_per_atom": 0, "cohesive_energy_eV_per_atom": 5.48, "band_gap_eV": 0.0, "states_at_fermi_level_per_eV_per_atom": 0.41, "unenhanced_sommerfeld_coefficient_mJ_per_K2_per_mol_of_atoms": 0.96, "density_g_per_cm3": 5.36, "volume_Å3_per_atom": 21.8, "magnetic_order": "none", "dimensions_of_bonding": 3, "is_polar": false, "nearest_neighbours_Å": {"C–C": 1.29, "Rh–C": 1.98, "Ba–C": 2.91}, "neighbours": {"Ba1": "4 C at 2.98 Å [BaC₄ square; 4 more C at 3.46 Å]", "Ba2": "7 C at 2.91 to 3.31 Å", "Rh": "2 C at 1.98 Å (180° apart)", "C1": "1 C at 1.29 Å and 5 Ba (1 at 2.94, 2 at 3.15 and 2 at 3.31 Å)", "C2": "1 C at 1.29 Å, 1 Rh at 1.98 Å (C–C–Rh 178°) and 4 Ba (2 at 2.91 and 2 at 2.98 Å)"}, "shortest_distances_of_other_pairs_Å": {"Ba–Rh": 3.22, "Ba–Ba": 3.5}, "lowest_mixture_of_other_formulas": [{"formula": "BaC6", "space_group": "P6_3/mmc", "share_of_atoms": 0.5, "formation_energy_eV_per_atom": -0.142, "structure_is_from": "the Materials Project"}, {"formula": "Ba3Rh", "space_group": "C2/m", "share_of_atoms": 0.329, "formation_energy_eV_per_atom": -0.224, "structure_is_by_analogy": true}, {"formula": "Ba4Rh3C5", "space_group": "C2/m", "share_of_atoms": 0.171, "formation_energy_eV_per_atom": -0.206, "structure_is_by_analogy": true}], "energy_above_that_mixture_meV_per_atom": -44}, "structure": {"cell": {"a": 17.354, "b": 4.132, "c": 4.937, "beta": 99.87}, "sites": [["Ba", "2a", 0, 0, 0], ["Ba", "4i", 0.1702, 0, 0.7101], ["Rh", "2d", 0, 0.5, 0.5], ["C", "4i", 0.3417, 0, 0.776], ["C", "4i", 0.4033, 0, 0.6631]], "relaxed_in": "r²SCAN", "before_relaxation": {"source": "a calculated one from the Open Quantum Materials Database", "space_group": "C2/m", "cell": {"a": 17.392, "b": 4.166, "c": 5.005, "beta": 100.6}, "sites": [["Ba", "2a", 0, 0, 0], ["Ba", "4i", 0.1706, 0, 0.7039], ["Rh", "2d", 0, 0.5, 0.5], ["C", "4i", 0.3421, 0, 0.775], ["C", "4i", 0.4036, 0, 0.663]]}}, "notes_on_the_results": {"notes": ["Through its 4 C, Ba1 shares edges with 4 Ba, and corners with 4 Ba (Ba–C–Ba 171°). Through its 7 C, Ba2 shares faces with 2 Ba, edges with 7 Ba, and corners with 6 Ba. That count leaves out Rh.", "No moments survive from a start with parallel spins."]}, "run_times": {"relaxation_and_ground_state": ["The learned potential PET-MAD, first guess at the structure, which DFT may not use (8 atoms): 12 s on 4 vCPUs (Intel Xeon).", "r²SCAN single point, 3 runs (8 atoms): from 9 s (196 k-points, light settings) to 18 s (196 k-points, spin-polarised, light settings) on 4 vCPUs (AMD EPYC), summing to 40 s.", "r²SCAN single point (8 atoms, 576 k-points): 9 s on 16 vCPUs (AMD EPYC).", "r²SCAN relaxation (8 atoms, 243 k-points, 6 steps): 7 s on 16 vCPUs (AMD EPYC).", "r²SCAN single point with band energies (8 atoms, 280 k-points, bands at 341 k-points): 8 s on 16 vCPUs (AMD EPYC).", "Together these used 9.9 vCPU-minutes."]}}